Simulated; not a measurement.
{"formula": "Sc2ZrF11", "space_group": "Ibam", "property": "magnetic ordering temperature, exchange couplings and magnons", "method": {"name": "r²SCAN fit to collinear orders' energies, with a classical Monte Carlo", "program": "The DFT code and UppASD 6.0.2", "known_error": "Our tests had too few crystals with such spins to give its error."}, "notes": ["These values belong to the calculated collinear order, which may well not be the real one, and another order would have others.", "The couplings are from the energies of collinear orders, with the relaxed crystal held. 14 runs were made, in cells of up to 56 atoms. The k-meshes have 16 to 27 points.", "The Curie–Weiss temperature is much rougher than an ordering temperature, and can have the wrong sign where couplings compete.", "A coupling's neighbours are the number of such pairs that an atom of its first site has, on average.", "With the same couplings, quantum spins S would have mean-field and Curie–Weiss temperatures (S + 1)/S times as large as these classical ones.", "An element's sites are numbered as they come in the structure.", "The remaining notes are on the crystal's structure and ground state.", "Where the moments lie on non-metals, the gap in r²SCAN can be far narrower than a hybrid functional's.", "r²SCAN can choose the wrong magnetic order, or give one to a crystal that really has none."], "caution": "Some of these results are doubtful; see the notes after them.", "values": {"curie_temperature_K": 1.7, "mean_field_temperature_K": 3.4, "curie_weiss_temperature_K": 3.4, "model_keeps_the_order": true, "magnon_bandwidth_meV": 3.5, "spin_wave_stiffness_meV_Å2": 3.3, "exchange_stiffness_pJ_per_m": 0.01, "mean_spins_with_what_they_induce_μB": {"F1": 1.0}, "chief_couplings": [{"pair": "F1–F1", "distance_Å": 5.11, "neighbours": 2, "J_meV": 0.0}, {"pair": "F1–F1", "distance_Å": 6.15, "neighbours": 4, "J_meV": 0.22}, {"pair": "F1–F1", "distance_Å": 7.66, "neighbours": 2, "J_meV": 0.0}]}, "structure": {"cell": {"a": 7.663, "b": 9.614, "c": 10.229}, "sites": [["Sc", "8j", 0.1611, 0.3062, 0], ["Zr", "4a", 0, 0, 0.25], ["F", "4d", 0.5, 0, 0], ["F", "8j", 0.1096, 0.6938, 0], ["F", "16k", 0.101, 0.1694, 0.1437], ["F", "16k", 0.2098, 0.0763, 0.3657]], "relaxed_in": "r²SCAN", "starting_structure": "a calculated one from the Alexandria database"}, "ground_state": {"method": "r²SCAN", "program": "dft", "energy_above_hull_meV_per_atom": 70, "magnetic_order": "ferromagnetic", "kind_of_order_is_decided_in_this_method": false}, "notes_on_the_results": {"notes": ["No d or f shell in it has a moment of over 0.25 μB, so the model takes the atoms with the largest moments for its spins. Such moments needn't act as rigid spins, so its temperatures may be far off.", "They are fitted to E = −Σ J e·e over pairs of unit vectors, so a positive J favours parallel spins. There are 6 couplings, out to 9.2 Å, which take in those of longer bonds. Of the couplings, 3 are too small to tell from none, and taken as none. The fit misses the energies by 0.00 meV per spin, where those energies span 0.87 meV per spin.", "All of one atom's couplings add up to: F1 +0.88 meV.", "In the model this order is stable against every small turn, so no spiral, canting or other order lies lower.", "In one direction its order has next to no stiffness, since its layers or chains are hardly coupled or since couplings cancel, and a lone layer or chain of such spins never quite orders. So the Monte Carlo's figure is only an estimate: the temperature at which the order spreads across the finite sample that was simulated, or across one of its layers. Whether and where the real crystal orders would depend on its anisotropy and on quantum fluctuations, which are left out.", "The magnons are from linear spin-wave theory without anisotropy. Their stiffness is the geometric mean of three principal values that run from 0.14 to 20 meV Å².", "The remaining notes are on the crystal's structure and ground state.", "The magnetic order is undecided, since the lowest states are too close to rank with confidence."]}, "run_times": {"this_property": ["r²SCAN single point, 13 runs (spin-polarised): from 7 s (28 atoms, 3×3×3 k-mesh) to 35 s (56 atoms, 16 k-points) on 16 vCPUs, summing to 3.8 min.", "r²SCAN single point (28 atoms, 3×3×3 k-mesh, spin-polarised): 22 s on 4 vCPUs (Intel Xeon).", "UppASD, classical Heisenberg Monte Carlo temperature scan with the model's ground state and spin waves (2 spins and 8 couplings per cell, supercells of some thousands of spins): 20 s on 16 vCPUs (Intel Xeon).", "Together these used 68 vCPU-minutes."]}}